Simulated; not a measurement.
{"formula": "Tl2PrNdS4", "space_group": "P2/m", "property": "effective masses", "method": {"name": "r²SCAN+rVV10 without spin–orbit coupling or phonons, as the bare bands' conductivity masses, averaged over each edge's carriers at 300 K", "program": "Our DFT code and BoltzTraP2 26.3.1", "known_error": "We have no test with 4f electrons in the core, and in our tests against HSE06 with spin–orbit coupling, r²SCAN's mean masses were 8% off for the electrons of 12 semiconductors and 13% off for the holes of nine, which were mostly too light."}, "notes": ["A carrier's mass is the harmonic mean over directions.", "The distance to the next band is the least at one k-point, among the states within 0.1 eV of the edge.", "Real 4f levels, which are left out, can lie within the gap, and then take the place of a band edge.", "Coordinates of k are in the reciprocal axes of the conventional cell.", "The remaining notes are on the crystal's structure and ground state.", "Pr and Nd are calculated as trivalent, with their 4f electrons held in the core, so those moments and levels are left out. Their PAW files are pslibrary's, regenerated with an added f projector that was set by agreement with VASP.", "The gap in r²SCAN+rVV10 is typically 20 to 30% too narrow, by our tests.", "The ground state's values with spin–orbit coupling are our DFT code's without it, plus the changes that VASP finds in r²SCAN, since our DFT code can't add it with our PAW files that hold 4f electrons in the core."], "structure": {"cell": {"a": 7.212, "b": 4.164, "c": 7.804, "beta": 107.94}, "sites": [["Tl", "1a", 0, 0, 0], ["Tl", "1e", 0.5, 0.5, 0], ["Pr", "1f", 0, 0.5, 0.5], ["Nd", "1g", 0.5, 0, 0.5], ["S", "2m", 0.2382, 0, 0.7088], ["S", "2n", 0.2659, 0.5, 0.2921]], "relaxed_in": "r²SCAN+rVV10", "starting_structure": "a calculated one from the Alexandria database"}, "values": {"electron_mass_mₑ": 0.94, "electron_masses_by_direction_mₑ": {"along a": 0.66, "along b": 0.68, "normal to the ab plane": 5.3}, "electron_density_of_states_mass_mₑ": 1.8, "effective_density_of_conduction_states_at_300_K_per_cm3": 6.1e+19, "conduction_bottom_at": "zone-boundary point k = (0.5, 0.5, −0.5)", "distance_to_the_next_conduction_band_eV": 0.02, "hole_mass_mₑ": 0.36, "hole_masses_by_direction_mₑ": {"normal to the ab plane": 0.23, "along b": 0.49, "along a": 0.49}, "hole_density_of_states_mass_mₑ": 0.37, "effective_density_of_valence_states_at_300_K_per_cm3": 5.6e+18, "valence_top_at": "zone-boundary point k = (0, 0, 0.5)", "distance_to_the_next_valence_band_eV": 0.59}, "ground_state": {"method": "r²SCAN+rVV10", "program": "our DFT code", "energy_above_hull_meV_per_atom": 0, "magnetic_order_without_4f_moments": "none"}, "run_times": {"this_property": ["Our DFT code, r²SCAN+rVV10 single point with band energies, 5 runs (8 atoms, 48 k-points): from 6 s to 24 s (both of those: bands at 320 k-points) on 16 vCPUs, summing to 58 s.", "BoltzTraP2, band interpolation and Boltzmann transport (8 atoms, 4 bands, 576 irreducible k-points): 8 s on 4 vCPUs (Intel Xeon).", "Together these used 16 vCPU-minutes."]}}